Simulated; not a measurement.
{"material": "amorphous Si₈₆P₁₄ oxide", "family": "silicate glasses and oxynitrides", "design": {"base": "Si", "second": "P", "second_percent": 14, "third": null, "third_percent": 0, "fourth": null, "fourth_percent": 0, "nitrogen": 0}, "nominal_atomic_percent": {"O": 67.43, "P": 4.56, "Si": 28.01}, "method": "The learned potential PET-MAD-S 1.6 cooled 6 melts of about 99 atoms (starting temperature 4200 to 4500 K) at 92 to 99 K/ps, with its pressure corrected to DFT's, to 45% of their starting temperature, and then to 300 K in a few ps. r²SCAN+rVV10 then relaxed each glass's atoms and volume at 0 K. Springs kept the hot anions from pairing. So fast a quench leaves more disorder than a real glass has, and the composition may really crystallise or unmix. VASP then calculated the cells in r²SCAN+rVV10 at one k-point, without spin. A cell counts as relaxed if no force is over 0.15 eV/Å. A learned potential proposes how the ions follow a strain or a field, and directions in which it slides are pinned. That can leave one cell's modulus a fifth too high. The moduli are Voigt's averages, an upper bound. Neighbours are counted within 1.32 times the cation's usual distance to its three nearest anions, and their means are over the cations. The mean bond length averages each kind of bond's median. The formation energy is from the elements' crystals and molecules, whose runs had their own cutoff and k-meshes, with no correction. The electrons' responses are plain r²SCAN's. The spectrum is of independent electrons on a finer mesh, with the empty bands raised by HSE06's shift. Tauc's line is fitted where α is 30,000 to 200,000 per cm, and no gap is given where it ends well below the cells' lowest transitions. The index is at 633 nm, from ε∞ in a finite field, with that spectrum's dispersion.", "check_against_measurements": {"summary": "Against measurements on dense films and bulk glasses of oxides and oxynitrides, this method's mean error, and its root-mean-square error in a change, were: density 1% low and 5% (45 cases); Young's modulus 18% low and 21% (29 cases); index 1% high and 3% (34 cases); dielectric constant κ 3% low and 37% (76 cases); Tauc gap 13% low and 23% (31 cases, and 1 with no value). Over amorphous materials of all sorts, they were 1% high and 2% for 50 bond lengths, and 1% high and 13% for 53 coordination numbers. No formation energy or thermal conductivity was compared.", "properties": {"density": {"bar": "met", "least_change_taken_as_resolved": "12%"}, "Young's modulus": {"bar": "missed, with an error in a change of 21% (23% among films), against a bar of 11% and 64% for predicting no change", "least_change_taken_as_resolved": "26%"}, "refractive index": {"bar": "missed, with an error in a change of 4.1% among films, against a bar of 3.5% and 19% for predicting no change", "least_change_taken_as_resolved": "7%"}, "dielectric constant κ": {"bar": "missed, with an error in a change of 37% (45% among films), against a bar of 15% and 90% for predicting no change", "least_change_taken_as_resolved": "45%"}, "Tauc gap": {"bar": "missed, with an error in a change of 23%, against a bar of 9% and 39% for predicting no change", "least_change_taken_as_resolved": "26%"}, "mean bond length": {"bar": "missed, with an error in a change of 2.7% among films, against a bar of 2% and 22% for predicting no change", "least_change_taken_as_resolved": "4%"}, "mean coordination number": {"bar": "missed, with an error in a change of 13% (15% among films), against a bar of 10% and 69% for predicting no change", "least_change_taken_as_resolved": "17%"}}}, "density_g_per_cm3": {"mean": 2.208, "standard_error": 0.062, "cells": 6}, "youngs_modulus_gpa": {"mean": 60.255, "standard_error": 3.97, "cells": 6}, "refractive_index": {"mean": 1.473, "standard_error": 0.014, "cells": 4}, "static_dielectric_constant": {"mean": 3.925, "standard_error": 0.107, "cells": 4}, "tauc_gap_ev": {"mean": 7.846, "standard_error": 0.113, "cells": 4}, "mean_coordination": {"mean": 4.031, "standard_error": 0.008, "cells": 6}, "mean_bond_length_angstrom": {"mean": 1.611, "standard_error": 0.001, "cells": 6}, "formation_energy_ev_per_atom": {"mean": -2.846, "standard_error": 0.015, "cells": 6}, "reuss_lower_bound_on_youngs_modulus_gpa": 52.667, "neighbours": {"O": {"P": {"number": 0.261, "median_distance_angstrom": 1.555}, "Si": {"number": 1.689, "median_distance_angstrom": 1.619}}, "P": {"O": {"number": 4.0, "median_distance_angstrom": 1.555}}, "Si": {"O": {"number": 4.036, "median_distance_angstrom": 1.619}}}, "spectrum": {"note": "Near and below the gap it includes the defect states that so fast a quench leaves.", "photon_energy_ev": [6.8, 7.3, 7.8, 8.3, 8.8, 9.3, 9.8, 10.3, 10.8], "epsilon_2": [0.006, 0.022, 0.045, 0.08, 0.169, 0.366, 0.636, 1.036, 1.382]}, "notes_on_the_results": {"remarks": ["HSE06's highest filled and lowest empty levels at Γ, which may be a defect's, lie 6.50, 6.32, 6.23, 4.58 eV apart in the cells. It puts the six levels on each side of the gap 1.14 eV further apart, on average, than r²SCAN does.", "Tauc's line is fitted to the cells' mean r²SCAN spectrum of independent electrons, raised by that much, where α is 30,000 to 200,000 cm⁻¹. α first reaches 10,000 cm⁻¹ at 7.65 eV and 100,000 cm⁻¹ at 9.35 eV.", "The cells' own indices are 1.485, 1.504, 1.461, 1.440, and those cells' mean density is 2.269 g/cm³."]}, "run_times": ["melt and quench on the learned potential PET-MAD-S 1.6 (with VASP's single points, to correct its pressure), 5 runs (98 atoms): 4,792 to 5,296 s each on 4 vCPUs (AMD EPYC).", "r²SCAN+rVV10 relaxation in VASP, 6 runs (98 to 102 atoms): 264 to 710 s each on 16 vCPUs (AMD EPYC, Intel Xeon).", "r²SCAN response to a field in VASP, 4 runs (98 to 102 atoms): 665 to 1,193 s each on 16 vCPUs (AMD EPYC, Intel Xeon).", "r²SCAN response to a field in VASP (again, by damped steps, as the Born charges had missed their sum rule), 3 runs (98 to 102 atoms): 1,338 to 2,872 s each on 16 vCPUs (AMD EPYC, Intel Xeon).", "r²SCAN+rVV10 force constants in VASP, 4 runs (98 to 102 atoms): 394 to 978 s each on 16 vCPUs (AMD EPYC).", "r²SCAN+rVV10 elastic constants in VASP, 6 runs (98 to 102 atoms): 722 to 1,284 s each on 16 vCPUs (AMD EPYC, Intel Xeon).", "HSE06 levels in VASP, 4 runs (98 to 102 atoms): 132 to 171 s each on 16 vCPUs (AMD EPYC, Intel Xeon).", "r²SCAN optical spectrum in VASP, 4 runs (98 to 102 atoms): 427 to 1,085 s each on 16 vCPUs (AMD EPYC, Intel Xeon).", "melt and quench on the learned potential PET-MAD-S 1.6 (102 atoms): 7,778 s on 4 vCPUs (AMD EPYC)."]}